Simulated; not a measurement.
{"formula": "NaCaF4", "space_group": "C2/m", "property": "relaxed structure and formation energy", "method": {"name": "r²SCAN", "program": "dft", "known_error": "On oxides and halides in our tests, it missed measured formation enthalpies by 0.07 eV per atom and volumes by 1% on average. Its competing phases and elements may have used any of our builds. Put on one zero, their energies agreed within 0.13 meV per atom in nine of ten, but about one magnetic run in fifty ended in another state."}, "notes": ["A learned potential took the relaxation's first steps, and DFT finished it. No distortion of lower symmetry was looked for, except any that an order of spins or orbitals brings, so the crystal may be unstable against one.", "The hull is built from a list of measured and predicted phases of these elements, in the same method. Most of those were relaxed by a learned potential and then loosely by DFT, which in a few left the potential's cell as it was.", "A label such as F1 counts that element's sites, in the structure's order.", "The formation energy is relative to bcc Na, fcc Ca and F₂ molecules.", "Our list of phases has no other structure of this formula, so none was compared.", "Where the moments lie on non-metals, the gap in r²SCAN can be far narrower than a hybrid functional's.", "r²SCAN can choose the wrong magnetic order, or give one to a crystal that really has none."], "caution": "Some of these results are doubtful; see the notes after them.", "structure": {"cell": {"a": 6.407, "b": 4.011, "c": 6.201, "beta": 101.52}, "sites": [["Na", "2a", 0, 0, 0], ["Ca", "2d", 0, 0.5, 0.5], ["F", "4i", 0.1386, 0, 0.3715], ["F", "4i", 0.3941, 0, 0.1025]], "relaxed_in": "r²SCAN", "before_relaxation": {"source": "a calculated one from the Alexandria database", "space_group": "C2/m", "cell": {"a": 6.516, "b": 4.083, "c": 6.294, "beta": 100.53}, "sites": [["Na", "2a", 0, 0, 0], ["Ca", "2d", 0, 0.5, 0.5], ["F", "4i", 0.1402, 0, 0.3771], ["F", "4i", 0.3928, 0, 0.1139]]}}, "values": {"formation_energy_eV_per_atom": -3.07, "energy_above_hull_meV_per_atom": 45, "cohesive_energy_eV_per_atom": 4.18, "band_gap_eV": 1.22, "gap_is_direct": false, "least_direct_gap_eV": 1.31, "density_g_per_cm3": 2.96, "volume_Å3_per_atom": 13.01, "magnetic_order": "ferromagnetic", "kind_of_order_is_decided_in_this_method": false, "net_moment_μB_per_formula_unit": 1.0, "dimensions_of_bonding": 3, "is_polar": false, "nearest_neighbours_Å": {"F–F": 2.04, "Na–F": 2.25, "Ca–F": 2.29}, "neighbours": {"Na": "8 F (4 at 2.25, 2 at 2.30 and 2 at 2.48 Å) [distorted NaF₈ cube]", "Ca": "8 F (2 at 2.29, 4 at 2.39 and 2 at 2.42 Å) [CaF₈ cube]", "F1": "3 Ca (1 at 2.29 and 2 at 2.39 Å) and 1 Na at 2.30 Å", "F2": "1 F at 2.04 Å, 3 Na (2 at 2.25 and 1 at 2.48 Å) and 1 Ca at 2.42 Å"}, "shortest_distances_of_other_pairs_Å": {"Na–Ca": 3.69, "Na–Na": 3.78, "Ca–Ca": 3.78}, "lowest_mixture_of_other_formulas": [{"formula": "CaF2", "space_group": "Fm-3m", "share_of_atoms": 0.5, "formation_energy_eV_per_atom": -4.245, "structure_is_from": "the Materials Project"}, {"formula": "NaF", "space_group": "Fm-3m", "share_of_atoms": 0.333, "formation_energy_eV_per_atom": -2.951, "structure_is_from": "the Materials Project"}, {"formula": "F2", "space_group": "C2/c", "share_of_atoms": 0.167, "formation_energy_eV_per_atom": -0.048, "structure_is_from": "the Materials Project"}], "energy_above_that_mixture_meV_per_atom": 45}, "notes_on_the_results": {"notes": ["Another state ties with parallel spins, which are shown by convention.", "Through its 8 F, Na shares edges with 6 Na and 6 Ca. Through its 8 F, Ca shares edges with 6 Na and 6 Ca.", "The magnetic order is undecided, since the lowest states are too close to rank with confidence.", "The band gap is indirect, from the zone-boundary point k = (1, 0, −0.5) to the zone-boundary point k = (0, 0, 0.5). Both edges of the gap belong to the minority spin. The least direct gap within one spin lies at the zone-boundary point k = (1, 0, −0.5). Here k is in the reciprocal axes of the conventional cell."]}, "run_times": {"relaxation_and_ground_state": ["The learned potential PET-MAD, first guess at the structure, which DFT may not use (6 atoms): 21 s on 4 vCPUs (Intel Xeon).", "r²SCAN single point, 17 runs: from 3 s (6 atoms, 72 k-points, spin-polarised, light settings) to 15 s (6 atoms, 512 k-points, spin-polarised) on 4 vCPUs (Intel Xeon), summing to 1.9 min.", "r²SCAN single point (12 atoms, 256 k-points, spin-polarised): 18 s on 16 vCPUs (Intel Xeon).", "r²SCAN relaxation (6 atoms, 256 k-points, spin-polarised, 8 steps): 8 s on 16 vCPUs (Intel Xeon).", "r²SCAN single point (6 atoms, 72 k-points, spin-polarised, light settings): 17 s on 4 vCPUs (Intel Xeon).", "r²SCAN single point (12 atoms, 240 k-points, spin-polarised): 35 s on 16 vCPUs (Intel Xeon).", "r²SCAN single point with band energies (6 atoms, 512 k-points, bands at 232 k-points, spin-polarised): 8 s on 16 vCPUs (Intel Xeon).", "r²SCAN single point with band energies, 2 runs (6 atoms, 512 k-points, spin-polarised): 10 s (bands at 11 k-points) and 11 s (bands at 29 k-points) on 4 vCPUs (Intel Xeon).", "Together these used 30 vCPU-minutes."]}}